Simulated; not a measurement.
{"material": "Cu₆Sn₅ with Co on 6 of 12 Cu sites", "family": "alloyed compounds of solder joints and wire bonds", "design": {"compound": "Cu6Sn5", "pad_additive": "Co", "pad_percent": 50, "solder_additive": "none", "solder_percent": 40}, "formula": "Cu3Co3Sn5", "started_from": "a measured structure of the plain compound (Larsson et al., Acta Crystallographica B, 1994; Crystallography Open Database 2101211)", "space_group_of_that_start": "C2/c", "method": "r²SCAN, at 0 K, with the cell and atoms relaxed and without spin–orbit coupling", "check_against_measurements": {"summary": "For plain compounds the change of volume passed its check against diffraction, where differences between two missed by 1.6 percentage points (root mean square, 106 crystals), or 2.1 for those of Fe and Co (19). So did an additive's effect on it in alloys without Fe or Co, missing by 0.8 in 10 series. The heat was compared with calorimetry on 52 crystals, and on 11 additions, whose effects it missed by 3.7 kJ for each mole of atoms, against a bar of 2.5, and the energy above rivals is unchecked.", "properties": {"change of volume": {"bar": "missed, with an error in an additive's effect of 1.01 percentage points in alloys with Fe or Co, the only ones that missed, against a bar of 1 and 1.7 for predicting no change", "least_change_taken_as_resolved": "2.2 percentage points"}, "heat of reaction": {"bar": "missed, with an error in a change of 11 kJ for each mole of atoms, against a bar of 8 and 27 for predicting no change", "least_change_taken_as_resolved": "11.1 kJ/mol of atoms"}}}, "warnings": "The compound is in the lowest of the ordered structures that were tried, which isn't always the one that is known, and it may form only when hot or under pressure. Most measured compounds of Cu, Ni, Fe and Co give out more heat than is calculated, so a positive heat needn't mean that one doesn't form. The rivals are the elements and a list of binary compounds, calculated in the same way, with no solid solutions or ternary compounds. Phonons aren't tested.", "volume_change_on_forming_from_the_solid_elements_percent": -10.56, "heat_of_formation_kJ_per_mole_of_atoms": -3.1, "energy_above_its_rivals_kJ_per_mole_of_atoms": 0.05, "rivals_lowest_mixture_by_shares_of_the_atoms": {"Co": 0.091, "CoSn": 0.364, "CuSn": 0.545}, "largest_move_of_an_atom_on_relaxing_angstrom": 0.16, "largest_strain_of_the_cells_shape_percent": 2.5, "passes_the_test_of_stability": true, "test_of_stability": "On relaxing, no atom moves by over 0.6 Å and the cell's shape strains by at most 12%. The crystal also lies at most 5 kJ for each mole of atoms above its rivals, or, if the compound without additives already lies above its own rivals, at most 5 kJ more than that.", "volume_cubic_angstrom_per_atom": 16.588, "density_g_per_cm3": 8.745, "structure_before_relaxing": {"cell_angstrom": [[5.3974, -3.5644, 0.0], [5.3974, 3.5644, 0.0], [-1.4743, 0.0, 9.5124]], "symbols": ["Cu", "Cu", "Co", "Co", "Co", "Co", "Co", "Co", "Cu", "Cu", "Cu", "Cu", "Sn", "Sn", "Sn", "Sn", "Sn", "Sn", "Sn", "Sn", "Sn", "Sn"], "fractional_positions": [[0.0, 0.0, 0.0], [0.0, 0.0, 0.5], [0.8333, 0.1667, 0.25], [0.1667, 0.8333, 0.75], [0.6138, 0.5862, 0.2], [0.3862, 0.4138, 0.8], [0.4138, 0.3862, 0.3], [0.5862, 0.6138, 0.7], [0.189, 0.2028, 0.8917], [0.811, 0.7972, 0.1083], [0.7972, 0.811, 0.6083], [0.2028, 0.189, 0.3917], [0.1943, 0.8057, 0.25], [0.8057, 0.1943, 0.75], [0.7611, 0.4555, 0.4666], [0.2389, 0.5445, 0.5334], [0.5445, 0.2389, 0.0334], [0.4555, 0.7611, 0.9666], [0.0449, 0.3783, 0.1442], [0.9551, 0.6217, 0.8558], [0.6217, 0.9551, 0.3558], [0.3783, 0.0449, 0.6442]]}, "structure_after_relaxing": {"cell_angstrom": [[5.5077, -3.5049, -0.0575], [5.5077, 3.5049, -0.0575], [-1.6068, 0.0, 9.4689]], "symbols": ["Cu", "Cu", "Co", "Co", "Co", "Co", "Co", "Co", "Cu", "Cu", "Cu", "Cu", "Sn", "Sn", "Sn", "Sn", "Sn", "Sn", "Sn", "Sn", "Sn", "Sn"], "fractional_positions": [[0.0, 0.0, 0.0], [0.0, -0.0, 0.5], [0.84518, 0.15482, 0.25], [0.15482, 0.84518, 0.75], [0.60972, 0.59304, 0.20015], [0.39028, 0.40696, 0.79985], [0.40696, 0.39028, 0.29985], [0.59304, 0.60972, 0.70015], [0.19458, 0.19453, 0.90359], [0.80542, 0.80547, 0.09641], [0.80547, 0.80542, 0.59641], [0.19453, 0.19458, 0.40359], [0.20184, 0.79816, 0.25], [0.79816, 0.20184, 0.75], [0.73864, 0.46152, 0.45514], [0.26136, 0.53848, 0.54486], [0.53848, 0.26136, 0.04486], [0.46152, 0.73864, 0.95514], [0.0397, 0.37507, 0.15868], [0.9603, 0.62493, 0.84132], [0.62493, 0.9603, 0.34132], [0.37507, 0.0397, 0.65868]]}, "additives_sites": "One ordered arrangement, the lowest that the learned potential PET-MAD found on relaxing candidates. It also gave the starting volume.", "moments_from_a_parallel_start_bohr_magnetons": [-0.0, -0.0, 0.01, 0.01, -0.01, -0.01, -0.01, -0.01, -0.0, -0.0, -0.0, -0.0, 0.0, 0.0, 0.0, 0.0, 0.0, 0.0, 0.0, 0.0, 0.0, 0.0], "unused_percentage": "Where the design's additive is \"none\", nothing is added, and the percentage beside it has no effect.", "run_times": ["search of arrangements with the learned potential PET-MAD (22 atoms): 107 s on 16 vCPUs (AMD EPYC).", "r²SCAN relaxation of the cell (22 atoms): 4,918 s on 16 vCPUs (Intel Xeon).", "r²SCAN relaxation of the cell (22 atoms): 1,474 s on 60 vCPUs (Intel Xeon)."]}